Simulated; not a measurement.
{"formula": "Cd3Zn2TeSe4", "space_group": "Imm2", "property": "electric field gradients and quadrupole couplings", "method": {"name": "r²SCAN+rVV10", "program": "dft", "known_error": "In our tests on 74 crystals, 83 quadrupole couplings of various elements lay typically 10% from the measured ones, and within 25% four times in five, though small ones can be far off."}, "notes": ["The gradients are for atoms at rest. Vzz is the tensor's principal value of largest size. A coupling is the size of eQVzz/h, for the isotope's tabulated quadrupole moment Q (Stone, IAEA, INDC(NDS)-0833, 2021). A site's number counts its element's sites in the structure's order.", "Spin–orbit coupling is left out, which can move the gradients at and beside Te. In our tests it moved some heavy elements' by next to nothing, and Bi's in Bi₂Se₃ by over half.", "The remaining notes are on the crystal's structure and ground state.", "Without spin–orbit coupling, a narrow gap in r²SCAN+rVV10 of a compound of Sb, Te, Hg or Tl can be too wide as well as too narrow."], "caution": "Some of these results are doubtful; see the notes after them.", "structure": {"cell": {"a": 4.215, "b": 21.477, "c": 5.929}, "sites": [["Cd", "2a", 0, 0, 0], ["Cd", "4d", 0, 0.3863, 0.0332], ["Zn", "4d", 0, 0.2042, 0.0311], ["Te", "2b", 0, 0.5, 0.804], ["Se", "4d", 0, 0.1101, 0.8001], ["Se", "4d", 0, 0.2904, 0.7558]], "relaxed_in": "r²SCAN+rVV10", "starting_structure": "a calculated one, made by putting other elements into a structure from the Materials Project or the Crystallography Open Database and relaxing it with the learned potential PET-OMat"}, "values": {"sites": {"Cd1": {"Vzz_1e21_V_per_m2": -2.04, "asymmetry": 0.69}, "Cd2": {"Vzz_1e21_V_per_m2": -1.86, "asymmetry": 0.9}, "Zn": {"Vzz_1e21_V_per_m2": -0.61, "asymmetry": 0.12, "Vzz_axis": "at 21° to its shortest bond (to Se)", "isotope": "67Zn", "quadrupole_coupling_size_MHz": 1.81, "highest_NQR_line_MHz": 0.541}, "Te": {"Vzz_1e21_V_per_m2": -12.0, "asymmetry": 0.27}, "Se1": {"Vzz_1e21_V_per_m2": 3.36, "asymmetry": 0.44}, "Se2": {"Vzz_1e21_V_per_m2": -3.49, "asymmetry": 0.87}}}, "ground_state": {"method": "r²SCAN+rVV10", "program": "dft", "energy_above_hull_meV_per_atom": 29, "magnetic_order": "none"}, "notes_on_the_results": {"notes": ["Among the atoms of Zn, Vzz lies along 2 different directions.", "Where the asymmetry is near 1, Vzz's sign and axis say little."]}, "run_times": {"this_property": ["r²SCAN+rVV10 single point with electric field gradients (10 atoms, 200 k-points): 37 s on 4 vCPUs (AMD EPYC)."]}}